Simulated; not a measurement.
{"formula": "YZr2InN", "space_group": "P4/mmm", "property": "Bader charges", "method": {"name": "r²SCAN, with Bader's analysis of the density", "program": "our DFT code", "known_error": "In our tests on over 100 crystals, our DFT code's and VASP's mean charges of an element differed by 0.01 e in the median, and by about 0.3 e at most, in perchlorates, where our DFT code's match a calculation with all the electrons."}, "notes": ["A Bader charge is not an oxidation state: in a salt it's usually smaller, and in an alloy it also counts how the atoms share the space.", "Our own script averages the atoms' charges, and gives any maximum of the density on a bond between two like atoms of a non-metal or metalloid to those atoms.", "Electrons between the atoms, as in an electride, count as an atom's unless the density has a maximum there."], "structure": {"cell": {"a": 4.508, "c": 4.803}, "sites": [["Y", "1a", 0, 0, 0], ["Zr", "2e", 0, 0.5, 0.5], ["In", "1c", 0.5, 0.5, 0], ["N", "1b", 0, 0, 0.5]], "relaxed_in": "r²SCAN", "starting_structure": "a calculated one from the Alexandria database"}, "values": {"mean_charges_e": {"Y": 1.47, "Zr": 1.15, "In": -1.7, "N": -2.06}, "mean_basin_volumes_Å3": {"Y": 15.6, "Zr": 17.9, "In": 32.8, "N": 13.4}}, "ground_state": {"method": "r²SCAN", "program": "our DFT code", "energy_above_hull_meV_per_atom": 99, "magnetic_order": "none"}, "run_times": {"this_property": ["Our DFT code, r²SCAN single point with Bader charges (5 atoms, 896 k-points): 9 s on 4 vCPUs (AMD EPYC)."]}}